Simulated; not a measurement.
{"formula": "NaCa2OsO6", "space_group": "P2_1/c", "property": "Mössbauer parameters", "of": {"nucleus": "189Os"}, "method": {"name": "r²SCAN", "program": "dft", "known_error": "These runs use the DFT code's usual PAW data, as the ground state did."}, "notes": ["The parameters are for atoms at rest. Velocities are for the γ ray of 36.2 keV. The coupling is eQVzz, for the ground level's tabulated quadrupole moment Q of +860 mb (Stone, IAEA, INDC(NDS)-0833, 2021).", "The hyperfine field rests on the calculated magnetic order, leaves out its orbital and dipolar parts, which can be as large, and isn't given as a value. It has hardly been tested at this nucleus, and may be several times off.", "The isomer shift is against a source of ¹⁸⁹Ir, from the density at the nucleus by a straight line that is fitted to the measured shifts of 5 sites. So few sites, none of them in an alloy, make the known error itself unsure, and three of them are complex ions, which we calculated in salts of our own choice. We haven't compared this nucleus's calculated couplings with measured ones.", "Spin–orbit coupling is left out, which can move the gradients at and beside Os. In our tests it moved some heavy elements' by next to nothing, and Bi's in Bi₂Se₃ by over half.", "The gradients are those of the magnetic state, whose order, uneven filling of the orbitals or slight distortion can give a site a gradient or an asymmetry that the structure's symmetry forbids.", "The gradient at Os depends on how its open d shell is filled, which spin–orbit coupling, left out here, can change. In our tests on four salts of Fe with nearly degenerate d orbitals, the splittings were mostly 1.6 to 3 times too large.", "The remaining notes are on the crystal's structure and ground state.", "Without a U, r²SCAN can turn an insulating oxide or halide with moments into a metal.", "The magnetic orders were compared without spin–orbit coupling, which is strong on Os, and can change which is lowest.", "r²SCAN can give a metal moments that are too large, or that the real one lacks, and can choose the wrong order."], "caution": "The crystal's structure or ground state is in some doubt; see the notes after the results.", "values": {"sites": {"Os": {"isomer_shift_mm_per_s": -1.95, "quadrupole_coupling_mm_per_s": 14.1, "Vzz_1e21_V_per_m2": 19.8, "asymmetry": 0.32, "Vzz_axis": "at 13° to its shortest bond (to O)", "contact_hyperfine_field_T": null}}}, "structure": {"cell": {"a": 5.445, "b": 5.789, "c": 9.437, "beta": 123.55}, "sites": [["Na", "2a", 0, 0, 0], ["Ca", "4e", 0.2196, 0.0708, 0.7396], ["Os", "2d", 0.5, 0, 0.5], ["O", "4e", 0.1639, 0.1708, 0.4507], ["O", "4e", 0.2772, 0.7309, 0.4306], ["O", "4e", 0.3925, 0.052, 0.2741]], "relaxed_in": "r²SCAN", "starting_structure": "a calculated one from the Alexandria database"}, "ground_state": {"method": "r²SCAN", "program": "dft", "energy_above_hull_meV_per_atom": 0, "magnetic_order": "ferromagnetic", "kind_of_order_is_decided_in_this_method": false}, "notes_on_the_results": {"notes": ["At Os the calculation gives a contact hyperfine field of −37.3 T, counted as positive along the crystal's net spin moment.", "By Löwdin's projections in the DFT code, Os's d orbitals hold 5.47 electrons, and dxy + dx²−y² − (dxz + dyz)/2 − dz² is +0.33, with z along the axis of Vzz. These counts move charge from anions to cations, so they compare only between sites with like neighbours, and to about 0.03 electron. A positive imbalance makes Vzz more positive, but uneven p orbitals, which aren't counted, often outweigh it.", "The remaining notes are on the crystal's structure and ground state.", "The magnetic order is undecided, since the lowest states are too close to rank with confidence."]}, "run_times": {"this_property": ["r²SCAN single point with electric field gradients (20 atoms, 756 k-points, spin-polarised): 69 s on 16 vCPUs (Intel Xeon).", "r²SCAN single point with electric field gradients on a coarser k-mesh as a check (20 atoms, 360 k-points, spin-polarised): 62 s on 16 vCPUs (Intel Xeon).", "r²SCAN single point (20 atoms, 400 k-points, spin-polarised): 2.2 min on 16 vCPUs (Intel Xeon).", "Together these used 70 vCPU-minutes."]}}